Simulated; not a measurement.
{"material": "amorphous SiO₂/largely crystalline HfO₂ with an oxide layer of 75% Sc and 25% Al", "family": "dipole layers between amorphous silica and largely crystalline hafnia", "design": {"dopant": "Sc", "codopant": "Al", "share": 25}, "added_cations_1e14_per_cm2": {"Al": 1.81, "Sc": 5.44}, "method": "Learned potentials made this structure. NEP89 quenched the two films, and PET-MAD relaxed them, and then, with every mass set to 25 u, melted the middle of the stack at 5000 K, held it at 3200 K for 4.5 ps, cooled it to 1400 K in 9 ps and then to 100 K, and relaxed it. r²SCAN at 500 eV (PAW, Γ point, dipole correction) then relaxed it for up to 12 steps, towards 0.12 eV/Å. Atoms tagged 0 stayed where the potentials put them, and those tagged 2 moved as one body. The undoped stacks' and crystalline oxides' values were calculated beforehand in the DFT code, with the same PAW files. A threshold shift is the vacuum step of a blank, which is the same stack with a layer of HfO₂, less this stack's.", "check_against_measurements": "This method missed its check: for six elements, differences between mean shifts were 0.32 V off, where 0.25 was allowed and predicting no change gives 0.44. That supports a large change's direction, and not its size. The other quantities are unchecked. Measured with Al alone, in other stacks: +40 mV for each 10¹⁴/cm² (Suarez-Segovia et al., IEEE Electron Device Letters), and +0.12 V for 0.56 nm of its oxide (Zheng et al., IEEE Transactions on Electron Devices, 2022). Measured with Sc alone, in other stacks: −0.05 V for a whole film of its oxide, with fixed charge taken out (Adachi et al., ECS Transactions 11(4), 157, 2007).", "limits": "There is no silicon channel, gate metal or fixed charge, and the layer was put at the interface by hand. The potentials have no explicit long-range electrostatics. PET-MAD's energies favour large dipoles more than r²SCAN's do, so it probably exaggerates differences between layers. The slab's free faces can set its gap. The melt's height is fixed by an assumed volume for each oxide, which the added thickness mostly repeats.", "note": "This is one small glass. Its step scatters from glass to glass by 0.6 to 1.2 V, depending on the layer, so only the mean of many is a prediction. A state's shares are as the DFT code divides it among the atoms, and another division would give other shares.", "zero_of_the_shifts": "The blank only adds HfO₂ to HfO₂, which should shift nothing, yet its vacuum step lies 0.26 ± 0.05 V from that of the stack with no layer, for an unknown cause. So the zero of these shifts is unsure by about that much, and those from the blank were mostly more negative than the measured ones. This layer's mean shift is negative from the blank and positive from the stack with no layer, so the calculation doesn't show which way it moves a threshold.", "threshold_shift_of_all_cells_V": {"mean": -0.063, "standard_error": 0.067, "cells": 127, "mean_from_the_stack_with_no_layer": 0.198}, "r2SCAN": {"vacuum_step_hafnia_less_silica_eV": -0.614, "slab_gap_eV": 3.967, "highest_filled_state_shares": {"O": 0.95, "Si": 0.0, "Hf": 0.05, "Sc": 0.0, "Al": 0.0}, "lowest_empty_state_shares": {"O": 0.3, "Si": 0.0, "Hf": 0.25, "Sc": 0.45, "Al": 0.0}, "threshold_shift_V": -1.314, "largest_force_left_eV_per_angstrom": 0.096, "dopants": {"Al": {"effective_coordination_number": 4.12, "oxygen_bond_angstrom": 1.788, "share_of_its_oxygens_on_Si": 0.33, "share_of_its_oxygens_on_Hf": 0.56}, "Sc": {"effective_coordination_number": 4.6, "oxygen_bond_angstrom": 2.054, "share_of_its_oxygens_on_Si": 0.28, "share_of_its_oxygens_on_Hf": 0.76}}, "Si_O_Si_bridges": 43, "oxygens_on_one_Si": 10, "O_O_bonds": 0}, "structure_from_the_learned_potentials": {"cell_angstrom": [10.5, 10.5, 29.0], "elements": "O O O O Si O O Si Si Si O O Si O O O O Si Si O O O O O Si Si O Si O O O O O Si Si Si O Si Si Si Si O O O O O O Si O O O O O O O O O O Si Si Si O O Si O O Si O O O Si O O O O O Hf O O Hf O O O O Hf O O O O O O O Hf O Hf O Hf O O Hf O O Hf Hf Hf Hf O Hf Hf O O Hf O O Hf O O O O O O Hf Hf O Hf O O O O O Hf Hf Hf O O Hf O Hf O O Hf O O O Sc Sc O Al O Al O O O Sc O O Sc Sc Sc O O O O O", "tags": "10110100000110001001000101100101011111111000110110010101111011101001000121111222212212211111221112221112111221121212212121112112121222221221122211111111111111111111", "positions_angstrom": [[1.547, 6.188, 11.122], [8.428, 9.501, 7.643], [1.376, 2.436, 9.751], [3.246, 5.142, 14.68], [6.46, 1.243, 6.166], [8.716, 7.589, 12.169], [7.334, 5.438, 5.884], [0.918, 10.482, 6.681], [5.293, 10.36, 8.411], [8.407, 6.592, 6.342], [3.147, 2.494, 6.25], [10.404, 5.501, 13.225], [7.365, 7.93, 11.45], [2.041, 4.934, 6.22], [6.105, 4.55, 8.133], [6.341, 0.931, 7.759], [5.132, 10.33, 10.023], [0.314, 2.493, 8.493], [7.405, 8.448, 8.338], [1.692, 9.499, 10.518], [0.814, 1.424, 7.403], [8.409, 8.034, 5.511], [5.873, 8.886, 7.95], [4.599, 5.272, 10.318], [0.693, 5.272, 7.088], [6.245, 0.125, 11.16], [5.665, 1.299, 12.166], [3.574, 0.929, 6.295], [9.287, 2.164, 8.886], [5.33, 2.792, 9.978], [3.861, 0.274, 7.77], [3.854, 5.888, 17.782], [2.281, 0.068, 5.783], [0.478, 9.323, 9.445], [4.364, 6.288, 14.565], [0.488, 5.1, 11.78], [5.563, 4.027, 12.312], [0.534, 6.408, 9.799], [9.003, 1.231, 10.222], [9.682, 4.981, 14.625], [1.423, 9.872, 12.086], [7.872, 6.982, 7.834], [10.147, 10.115, 5.732], [5.003, 0.852, 5.497], [6.558, 9.306, 12.125], [10.353, 7.856, 9.721], [0.218, 3.897, 7.752], [5.006, 2.681, 11.576], [1.339, 1.072, 12.118], [9.927, 5.966, 6.316], [1.153, 6.205, 8.315], [6.531, 6.55, 11.419], [7.592, 0.254, 5.506], [4.575, 6.403, 12.955], [3.555, 4.084, 8.26], [7.488, 0.708, 10.342], [1.056, 10.266, 15.818], [9.174, 0.83, 14.565], [1.84, 2.392, 11.292], [6.264, 4.364, 6.502], [5.304, 5.576, 11.764], [9.921, 10.433, 9.909], [10.032, 5.224, 10.431], [4.898, 4.13, 9.174], [9.333, 1.956, 11.614], [6.743, 2.852, 6.052], [3.355, 4.049, 6.635], [1.043, 3.589, 12.089], [0.94, 9.397, 7.885], [4.732, 4.597, 5.946], [8.635, 9.6, 6.034], [7.518, 8.462, 9.936], [4.556, 9.55, 21.688], [9.12, 8.279, 17.193], [8.64, 0.239, 17.164], [5.482, 2.035, 18.491], [9.972, 4.061, 18.078], [7.325, 0.803, 23.448], [2.027, 9.548, 21.482], [0.785, 2.55, 23.07], [7.325, 7.806, 23.459], [8.521, 5.788, 17.522], [7.325, 4.299, 23.454], [4.882, 4.304, 23.496], [4.494, 1.08, 16.898], [4.881, 7.798, 23.499], [4.56, 2.552, 21.683], [8.518, 7.849, 19.821], [8.321, 0.869, 19.787], [8.646, 4.308, 19.812], [3.261, 4.209, 19.8], [4.006, 9.648, 17.852], [6.03, 2.55, 23.077], [9.803, 9.549, 21.691], [2.333, 3.915, 15.835], [0.221, 7.911, 14.988], [7.22, 2.619, 19.389], [4.883, 0.802, 23.499], [7.276, 6.059, 21.499], [6.028, 9.55, 23.08], [0.206, 2.739, 19.354], [3.216, 7.769, 19.852], [8.329, 1.905, 16.068], [0.78, 6.05, 23.073], [2.075, 2.516, 19.325], [2.372, 9.502, 19.189], [0.436, 9.804, 18.943], [3.442, 7.8, 21.968], [6.024, 6.051, 23.08], [5.706, 6.18, 15.481], [8.039, 3.136, 17.625], [8.689, 7.802, 21.981], [2.412, 1.398, 17.509], [7.275, 9.552, 21.495], [7.551, 6.089, 19.289], [4.559, 6.052, 21.68], [10.137, 4.304, 23.501], [0.295, 5.056, 15.87], [2.078, 7.803, 23.446], [6.051, 8.725, 16.146], [9.805, 6.054, 21.687], [2.294, 6.059, 19.138], [9.016, 9.649, 18.917], [3.043, 0.785, 19.887], [3.445, 4.301, 21.965], [6.297, 7.127, 18.052], [4.103, 3.074, 16.451], [2.032, 2.553, 21.482], [6.184, 4.499, 19.308], [2.078, 4.297, 23.439], [4.518, 7.772, 17.216], [3.447, 0.8, 21.965], [8.693, 4.302, 21.98], [10.138, 0.802, 23.499], [9.808, 2.554, 21.687], [0.783, 9.548, 23.072], [1.99, 7.73, 17.669], [8.695, 0.802, 21.977], [2.078, 0.798, 23.436], [9.144, 3.452, 14.476], [7.478, 7.154, 16.179], [2.029, 6.057, 21.486], [10.136, 7.798, 23.503], [7.28, 2.556, 21.493], [0.219, 7.018, 16.902], [6.148, 9.994, 14.699], [2.67, 9.426, 12.97], [1.117, 1.405, 16.302], [0.047, 9.414, 12.781], [9.586, 8.085, 13.56], [6.394, 1.155, 15.808], [8.543, 6.075, 14.847], [1.826, 4.046, 17.786], [2.488, 9.229, 14.859], [0.37, 5.891, 18.691], [3.67, 7.62, 15.275], [9.624, 9.648, 15.714], [4.665, 4.09, 18.21], [10.194, 2.001, 13.354], [4.152, 10.461, 15.211], [10.258, 2.388, 16.784], [8.147, 8.697, 14.634], [1.53, 2.401, 14.861], [3.39, 2.592, 11.62]]}, "structure_after_r2SCAN": {"cell_angstrom": [10.5, 10.5, 29.0], "elements": "O O O O Si O O Si Si Si O O Si O O O O Si Si O O O O O Si Si O Si O O O O O Si Si Si O Si Si Si Si O O O O O O Si O O O O O O O O O O Si Si Si O O Si O O Si O O O Si O O O O O Hf O O Hf O O O O Hf O O O O O O O Hf O Hf O Hf O O Hf O O Hf Hf Hf Hf O Hf Hf O O Hf O O Hf O O O O O O Hf Hf O Hf O O O O O Hf Hf Hf O O Hf O Hf O O Hf O O O Sc Sc O Al O Al O O O Sc O O Sc Sc Sc O O O O O", "tags": "10110100000110001001000101100101011111111000110110010101111011101001000121111222212212211111221112221112111221121212212121112112121222221221122211111111111111111111", "positions_angstrom": [[1.636, 6.252, 11.043], [8.428, 9.501, 7.643], [1.412, 2.429, 9.712], [3.257, 5.377, 14.664], [6.46, 1.243, 6.166], [8.736, 7.592, 12.129], [7.334, 5.438, 5.884], [0.918, 10.482, 6.681], [5.293, 10.36, 8.411], [8.407, 6.592, 6.342], [3.147, 2.494, 6.25], [10.606, 5.594, 13.184], [7.381, 7.928, 11.433], [2.041, 4.934, 6.22], [6.105, 4.55, 8.133], [6.341, 0.931, 7.759], [5.136, 10.35, 10.02], [0.314, 2.493, 8.493], [7.405, 8.448, 8.338], [1.703, 9.528, 10.5], [0.814, 1.424, 7.403], [8.409, 8.034, 5.511], [5.873, 8.886, 7.95], [4.596, 5.279, 10.301], [0.693, 5.272, 7.088], [6.259, 0.127, 11.148], [5.708, 1.309, 12.167], [3.574, 0.929, 6.295], [9.287, 2.164, 8.886], [5.351, 2.802, 9.978], [3.861, 0.274, 7.77], [3.972, 6.117, 17.611], [2.281, 0.068, 5.783], [0.48, 9.354, 9.447], [4.442, 6.45, 14.5], [0.612, 5.16, 11.728], [5.551, 4.052, 12.31], [0.554, 6.459, 9.783], [9.011, 1.258, 10.227], [9.774, 5.161, 14.544], [1.403, 9.898, 12.069], [7.872, 6.982, 7.834], [10.147, 10.115, 5.732], [5.003, 0.852, 5.497], [6.556, 9.306, 12.109], [10.348, 7.888, 9.707], [0.218, 3.897, 7.752], [5.032, 2.688, 11.577], [1.312, 1.101, 12.076], [9.927, 5.966, 6.316], [1.153, 6.205, 8.315], [6.557, 6.541, 11.373], [7.592, 0.254, 5.506], [4.576, 6.489, 12.872], [3.555, 4.084, 8.26], [7.504, 0.716, 10.352], [1.126, 10.446, 15.709], [9.269, 1.024, 14.432], [1.88, 2.383, 11.249], [6.264, 4.364, 6.502], [5.309, 5.601, 11.736], [9.927, 10.46, 9.912], [10.086, 5.272, 10.437], [4.898, 4.13, 9.174], [9.346, 2.058, 11.564], [6.743, 2.852, 6.052], [3.355, 4.049, 6.635], [1.138, 3.642, 12.001], [0.94, 9.397, 7.885], [4.732, 4.597, 5.946], [8.635, 9.6, 6.034], [7.516, 8.487, 9.928], [4.699, 9.767, 21.478], [9.17, 8.504, 17.046], [8.703, 0.439, 16.985], [5.58, 2.242, 18.29], [10.067, 4.243, 17.89], [7.468, 1.021, 23.237], [2.17, 9.765, 21.271], [0.928, 2.768, 22.86], [7.468, 8.023, 23.249], [8.62, 6.012, 17.321], [7.468, 4.516, 23.243], [5.025, 4.521, 23.286], [4.588, 1.317, 16.7], [5.024, 8.015, 23.288], [4.704, 2.77, 21.472], [8.665, 8.046, 19.631], [8.436, 1.103, 19.588], [8.764, 4.507, 19.613], [3.421, 4.428, 19.607], [4.012, 9.914, 17.656], [6.173, 2.768, 22.866], [9.946, 9.767, 21.48], [2.428, 4.026, 15.722], [0.321, 8.063, 14.939], [7.306, 2.83, 19.203], [5.026, 1.02, 23.288], [7.419, 6.276, 21.288], [6.172, 9.767, 22.869], [0.35, 2.938, 19.146], [3.419, 7.983, 19.619], [8.374, 2.093, 15.909], [0.923, 6.268, 22.862], [2.216, 2.753, 19.134], [2.439, 9.7, 19.046], [0.519, 10.05, 18.752], [3.585, 8.018, 21.757], [6.168, 6.269, 22.869], [5.862, 6.301, 15.278], [8.116, 3.351, 17.438], [8.832, 8.019, 21.771], [2.52, 1.766, 17.221], [7.418, 9.769, 21.284], [7.678, 6.297, 19.116], [4.702, 6.27, 21.469], [10.28, 4.522, 23.29], [0.328, 5.201, 15.814], [2.221, 8.021, 23.235], [6.107, 8.913, 16.051], [9.948, 6.271, 21.476], [2.388, 6.252, 18.955], [9.101, 9.87, 18.739], [3.141, 0.999, 19.654], [3.588, 4.519, 21.754], [6.397, 7.336, 17.935], [4.275, 3.311, 16.218], [2.175, 2.77, 21.271], [6.304, 4.709, 19.13], [2.221, 4.515, 23.228], [4.605, 8.019, 17.193], [3.59, 1.018, 21.754], [8.836, 4.52, 21.769], [10.281, 1.019, 23.289], [9.951, 2.772, 21.476], [0.926, 9.765, 22.861], [2.032, 7.922, 17.563], [8.838, 1.019, 21.766], [2.221, 1.016, 23.225], [9.136, 3.681, 14.376], [7.533, 7.37, 16.025], [2.172, 6.274, 21.276], [10.279, 8.016, 23.293], [7.423, 2.774, 21.282], [0.232, 7.204, 16.824], [6.153, 10.149, 14.545], [2.68, 9.495, 12.931], [1.164, 1.592, 16.114], [0.04, 9.39, 12.733], [9.585, 8.035, 13.559], [6.459, 1.327, 15.606], [8.755, 6.406, 14.634], [1.976, 4.328, 17.64], [2.547, 9.348, 14.825], [0.452, 6.053, 18.571], [3.826, 7.807, 15.216], [9.7, 9.83, 15.531], [4.81, 4.343, 17.985], [10.258, 2.225, 13.277], [4.218, 10.644, 15.044], [10.329, 2.572, 16.613], [8.177, 8.858, 14.533], [1.548, 2.583, 14.661], [3.426, 2.543, 11.604]]}, "run_times": ["melt and quench of 2 cells with the learned potential PET-MAD, 64 runs (164 atoms): 2,057 to 5,938 s each on 4 vCPUs (AMD EPYC, Intel Xeon).", "r²SCAN relaxation, 128 runs (164 atoms): 103 to 852 s each on 16 vCPUs (AMD EPYC, Intel Xeon).", "HSE06 single point, 4 runs (164 atoms): 403 to 654 s each on 16 vCPUs (AMD EPYC)."]}